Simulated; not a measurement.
{"film": "amorphous In–Ga–Zn oxide (In:Ga:Zn = 1:3:2)", "defect": "one H in an oxygen vacancy", "method": "Plane-wave PAW DFT in VASP 6.6.1, with the potentials In_d, Ga_d_GW, Zn, O and H, at 450 eV, in a periodic amorphous cell of about 72 metal atoms, made self-consistent at the one k-point (¼, ¼, ¼). Each run begins with a rough one in PBEsol, which in a charged cell gives a BRMIX warning, as it starts from neutral atoms. Every run is a single point at a structure that r²SCAN relaxed in our DFT code, in a cell that a learned potential had quenched. A defect's structure is a minimum from a search about one site. It needn't be the lowest there, nor its charge the stable one. The cell has one defect for about 100 O, and a uniform background cancels any charge. Its O are matched to the perfect film's by the least movement, which also names any vacant site, and a distance from the defect is from the nearest of that site and its H. r²SCAN and LAK are meta-GGAs, and HSE06 is a screened hybrid. A shift is a core electron's binding energy, as XPS sees it, less its element's mean in the perfect cell. An initial-state shift has no hole, and is that of the depth of r²SCAN's 1s level, for the metals too. A shift with the hole comes from the cost in total energy of taking an electron from one atom's O 1s, In 3d, Ga 2p or Zn 2p shell and out of the cell, while the valence electrons relax, without spin, and the atoms and the other core electrons are held. That cost less the 1s level's depth is set against its mean over eight O, or two atoms of that metal, drawn at random from the perfect cell, and the difference is added to the initial-state shift. A defect's cell is aligned with the perfect one on the levels of the half of the atoms that lie furthest from the defect. The atoms described are any hydroxyl's O, the nearest metal to any H on metal and, where electrons are trapped, the nearby metal or pair of metals whose spheres gain most s electrons in r²SCAN. Beside an H, those must also match the metals that hold the electrons in our DFT code. If that leaves no O or no metal, the most changed one is added, which is that within 4 Å whose 1s level the defect moves most, up or down. In, Ga and Zn count as bonded to O within 2.65, 2.35 and 2.5 Å, and to H within 2.45, 2.2 and 2.25, and H to O within 1.3.", "film's_making": "The film is modelled by 8 cubic, periodic and stoichiometric cells of 168 atoms, with no surface and no hydrogen of their own. A learned potential cooled each from a melt, at 10 K/ps from 1,900 to 700 K, at no pressure. r²SCAN relaxed the cells to zero pressure, though a cube keeps a shear stress of about 1 GPa, and aged them: it put a vacancy (neutral, and +2) or a proton at each O, or a hydride beside each metal atom, relaxed, undid that and relaxed again, and kept any form that was over 0.04 eV lower with no O–O or metal–metal bond. A wider search can still find lower ones. A sputtered or ALD film isn't made so, and its structure may differ.", "known_errors": "An initial-state shift can have the wrong sign beside a defect: in our first 450 or so defects, r²SCAN's hole added 0.4 to 1.0 eV at a hydroxyl, and took 0.3 to 1.0 eV from a metal with trapped electrons, 0.2 ± 0.1 from a hydride's metal and 0.1 ± 0.2 from an O beside a vacancy. Beside a charged defect that was alone, with no free carriers, the shifts would be roughly 0.2 eV higher for each positive charge and lower for each negative one, which can be 100% of them, and that isn't added. The few drawn atoms leave the zero of the shifts with a hole unsure by about 0.04 eV, or 8% of a shift of 0.5 eV. In five defects' cells, a cutoff of 600 eV or four k-points moved r²SCAN's shifts by at most 0.01 eV, or 2% of their mean size. Between gases, such shifts were within about 5% of those of PySCF with all electrons, though each metal had only two or three gases. No larger cell was tried, and no second code has repeated a film.", "lab_check": "Against hydroxyls' measured O 1s shifts in eight crystalline hydroxides and oxyhydroxides, r²SCAN's were 14% (0.16 eV) off on average, mostly too small, which passes our bar of 25%. LAK's and HSE06's were 12% off. In amorphous InGaZnO₄, ZnGa₂O₄ and ZnAl₂O₄, seven separations of O 1s from a metal's line, less the same in that metal's own oxide, were 92% (0.23 eV) off in r²SCAN, which misses that bar, though the sources themselves scatter by 0.1 to 0.3 eV. The shifts of metal–metal bonds in GaSe and InSe had the right sign and were 33% too small, but are too few for a test. No shift at a vacancy or a hydride was checked.", "series": "XPS shifts: single H atoms in oxygen vacancies in amorphous In–Ga–Zn oxide (In:Ga:Zn = 1:3:2)", "cell": {"name": "cell 6, site 142", "atoms_with_no_defect": "In12 Ga36 Zn24 O96", "side_Å": 12.77, "film's_density_g/cm³": 5.48}, "charge": "+1", "hydrogen_is": "H on metal", "metals_about_the_vacant_site_in_the_perfect_film": "Ga2Zn", "atoms_within_4_Å_of_the_defect_or_described_below,_by_their_numbers_in_this_cell,_xyz_in_Å": "the vacant site: -0.06 -0.13 -0.42; H 167: 0.00 0.00 0.00; Ga 30: 1.25 -0.61 0.71; Zn 49: -1.93 -0.73 -0.26; O 105: -1.09 -1.04 -2.03; O 153: -1.27 1.04 2.29; Ga 32: -0.39 0.11 -3.22; O 152: 2.94 -0.24 0.02; O 104: 1.30 -0.60 2.60; O 87: 1.40 -2.55 0.74; O 121: -1.63 -2.48 0.78; O 144: 1.60 2.09 1.71; Ga 26: -0.17 2.53 1.87; O 137: -0.36 1.94 -2.93; O 111: 1.44 -0.12 -3.32; Zn 64: -0.60 2.96 -1.40; O 141: -3.42 0.12 0.60; Zn 54: 0.10 -3.65 -0.35; O 124: -0.44 3.59 0.37; O 123: 2.28 2.29 -1.96; Zn 56: -0.45 -0.29 3.66; Ga 19: 3.45 1.27 -0.96; Ga 13: -2.12 -2.36 -2.86; O 112: 1.73 -3.37 -1.80; Ga 12: -3.12 1.17 2.15", "about_this_form": ["The film doesn't go back once this defect is undone, so its changes include a lasting rearrangement."], "atoms": [{"line": "O 1s of atom 153", "is": "the most changed O within 4 Å", "neighbours_(and_how_many_O_each_metal_has)": "Ga at 1.86 Å (4 O), Ga at 1.90 Å (4 O), Zn at 2.08 Å (5 O)", "from_the_defect_Å": 2.82, "in_the_perfect_film": "Ga at 1.91 Å (4 O), Ga at 1.94 Å (4 O), Zn at 2.10 Å (4 O), Zn at 2.12 Å (4 O)", "moved_from_there_Å": 0.3, "initial-state_shift_in_r²SCAN_eV": 0.1, "of_which_the_change_from_the_perfect_film_eV": -0.53, "shift_with_the_hole_eV": {"r²SCAN": 0.05, "LAK": 0.07, "HSE06": 0.04}}, {"line": "Ga 2p of atom 30", "is": "the nearest metal to an H on metal", "neighbours": "O at 1.86, 1.89 and 1.94 Å; H at 1.57 Å; nearest metal Ga at 2.78 Å", "from_the_defect_Å": 1.57, "in_the_perfect_film": "O at 1.83, 1.84, 1.86 and 1.90 Å; nearest metal Ga at 2.82 Å", "moved_from_there_Å": 0.22, "initial-state_shift_in_r²SCAN_eV": 0.41, "of_which_the_change_from_the_perfect_film_eV": 0.01, "shift_with_the_hole_eV": {"r²SCAN": 0.26, "LAK": 0.27, "HSE06": 0.28}}], "other_atoms_within_4_Å": {"columns": "the atom (and its neighbours), its distance from the defect in Å, its initial-state shift in r²SCAN, and the change in that from the perfect film, in eV", "rows": ["Zn 49 (4 O and 1 H, was 4 O) 1.97 0.56 0.31", "O 105 (Ga2Zn) 2.12 0.21 0.09", "Ga 32 (4 O) 2.84 0.05 0.11", "O 152 (InGa2) 2.95 0.45 -0.07", "O 104 (Ga2Zn2) 2.97 0.02 -0.25", "O 87 (Ga2Zn2) 3.00 0.18 -0.28", "O 121 (Ga2Zn2, was Ga2Zn) 3.07 0.07 0.32", "O 144 (GaZn2) 3.14 -0.48 -0.10", "Ga 26 (4 O) 3.15 -0.13 -0.14", "O 137 (InGa2Zn, was InGaZn) 3.27 0.23 0.13", "O 111 (Ga2Zn) 3.27 -0.03 -0.01", "Zn 64 (4 O, was 5 O) 3.29 0.50 0.43", "O 141 (GaZn3) 3.48 -0.18 0.18", "Zn 54 (5 O, was 4 O) 3.53 0.34 0.15", "O 124 (Ga2Zn) 3.63 -0.01 0.04", "O 123 (InGa2) 3.69 0.02 0.06", "Zn 56 (5 O, was 4 O) 3.70 0.02 -0.07", "Ga 19 (4 O) 3.80 0.06 -0.02", "Ga 13 (5 O, was 4 O) 3.90 0.56 0.34", "O 112 (GaZn3) 3.95 0.28 -0.02", "Ga 12 (4 O) 3.96 0.00 -0.11"]}, "initial-state_shifts_in_r²SCAN_of_the_cell's_95_O": {"mean_change_from_the_perfect_film_of_the_13_within_4_Å_eV": -0.03, "greatest_eV": {"here": 0.62, "at_the_same_sites_in_the_perfect_film": 0.73}, "number_over_+0.8_eV": {"here": 0, "at_the_same_sites_in_the_perfect_film": 0}}, "rough_addition_to_the_shifts_beside_the_defect_if_it_were_alone,_with_no_background_or_free_carriers,_as_a_point_charge_in_the_film's_calculated_static_permittivity_eV": 0.23, "mean_seconds_for_one_hole_on_16_vCPUs,_with_the_last_two_starting_from_r²SCAN's_orbitals": {"the start in PBEsol": 216, "r²SCAN": 346, "LAK": 328, "HSE06": 2330}, "run_times": ["r²SCAN ground state, with core levels and field gradients, in VASP, 2 runs (168 atoms): 918 to 1,169 s each on 16 vCPUs (AMD EPYC).", "single points with a core hole in r²SCAN, then LAK, then HSE06, in VASP, 2 runs (168 atoms): 2,790 to 3,651 s each on 16 vCPUs (AMD EPYC, Intel Xeon).", "LAK ground state, with core levels and field gradients, in VASP (168 atoms): 877 s on 16 vCPUs (Intel Xeon).", "HSE06 ground state, with core levels and field gradients, in VASP (168 atoms): 2,715 s on 16 vCPUs (Intel Xeon)."]}